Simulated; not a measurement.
{"formula": "RbGa(SeO4)2", "space_group": "C2/m", "property": "orbital make-up of the electronic states", "method": {"name": "r²SCAN, with Löwdin's projections of the states", "program": "our DFT code", "known_error": "In our tests on 61 crystals, our DFT code and VASP agreed within 0.05 eV on a centre and 1 point on a share nine times in ten, but another choice of orbitals often changes a share by 10 to 60% of itself, and typically moves a centre by 0.1 eV, or by 0.3 for an early metal's d and 0.7 for a metal's p."}, "notes": ["Our DFT code projects the states on free atoms' orbitals, made orthogonal by Löwdin's method, and our own script averages over energy, so counts and shares are approximate.", "A shell's centre is the mean energy of the middle 80% of its filled states, over all its element's atoms, and its marks are the means around their 10% and 90% points. Its count includes its share of the bonds, so a formally empty shell has one too.", "What a shell has below the lowest energy that is counted, as in the 2s bands of N, O and F, is left out, so its count can be short.", "Energies are from the valence-band top, and states are counted down to −12 eV, or −17 for Rb 4p and Ga 4s. A shell may have gaps between its marks, so its centre is a mean and needn't be a level. Weight in a distant band can pull a mark far out, and the centre too.", "The shares of the highest filled and the lowest empty state are means over any states that are degenerate with them. Those within 0.3 eV can differ, since a flatter band nearby can outweigh that state.", "These states are calculated without spin–orbit coupling, which would split Rb 4p and Se 4p.", "The remaining notes are on the crystal's structure and ground state.", "The gap in r²SCAN is typically 20 to 30% too narrow, by our tests."], "caution": "Some of these results are doubtful; see the notes after them.", "values": {"filled_shells": {"Rb 4p": {"electrons_per_atom": 6.0, "centre_eV": -7.68, "lower_mark_eV": -7.7, "upper_mark_eV": -7.5}, "Ga 4s": {"electrons_per_atom": 0.5, "centre_eV": -7.24, "lower_mark_eV": -10.5, "upper_mark_eV": -3.0}, "Ga 4p": {"electrons_per_atom": 0.8, "centre_eV": -5.3, "lower_mark_eV": -9.7, "upper_mark_eV": -2.1}, "Se 4p": {"electrons_per_atom": 1.4, "centre_eV": -5.34, "lower_mark_eV": -6.9, "upper_mark_eV": -3.0}, "O 2p": {"electrons_per_atom": 4.9, "centre_eV": -2.21, "lower_mark_eV": -6.3, "upper_mark_eV": -0.5}}, "shares_within_0.3_eV_of_the_valence_band_top_percent": {"O 2p": 99, "the rest": 1}, "shares_within_0.3_eV_of_the_conduction_band_bottom_percent": {"O 2p": 32, "Ga 4s": 16, "Se 4p": 1, "Ga 4p": 1, "the rest": 50}, "shares_of_the_highest_filled_state_percent": {"O 2p": 99, "the rest": 1}, "shares_of_the_lowest_empty_state_percent": {"O 2p": 29, "Ga 4s": 16, "Se 4p": 1, "the rest": 54}}, "structure": {"cell": {"a": 8.272, "b": 5.376, "c": 8.318, "beta": 96.36}, "sites": [["Rb", "2a", 0, 0, 0], ["Ga", "2c", 0, 0, 0.5], ["Se", "4i", 0.377, 0, 0.6885], ["O", "4i", 0.2358, 0, 0.5324], ["O", "4i", 0.3159, 0, 0.866], ["O", "8j", -0.0054, 0.252, 0.6731]], "relaxed_in": "r²SCAN", "starting_structure": "a calculated one from the Open Quantum Materials Database"}, "ground_state": {"method": "r²SCAN", "program": "our DFT code", "energy_above_hull_meV_per_atom": 0, "magnetic_order": "none"}, "notes_on_the_results": {"notes": ["The highest energy at which Rb 4p holds most of the states is −7.54 eV, with no empty range between that and the next filled states.", "The rest of the states lies in shells that aren't named, such as most elements' outer s, or in no orbital, as between the atoms. At the conduction-band bottom it is so large that the named shells are a poor description. Most metals' empty p shells aren't projected on, so their neighbours' counts and shares take in part of that weight."]}, "run_times": {"this_property": ["Our DFT code, r²SCAN single point with density of states (12 atoms, 108 k-points, 1,183-point k-mesh for the density of states): 32 s on 16 vCPUs (Intel Xeon)."]}}